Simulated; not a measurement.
{"property": "binding of a point defect to a dislocation", "host": "InP", "host_structure": "zinc-blende", "dislocation": "30° Shockley partial", "burgers_vector": "1/6⟨112⟩, 2.41 Å long", "line": "⟨110⟩", "glide_plane": "{111}", "core": "In core", "form": "glide set, with its core atoms paired along the line", "defect": "In in place of P", "series": ["Substitutes for P, and its vacancy, at the 30° Shockley partial (In core) in InP, by defect", "In in place of P at the dislocations of InP, by dislocation"], "definition": "The defect's energy in the perfect crystal less that at its best place found at the core, each over the same cell without it, so that a positive value means attraction. The defect is defined by the atoms added and removed, and may take any shape. The main value has the Fermi level 65% of the way up each method's own gap, which is about as near to the middle as the clean cores stay neutral in HSE06, and on each side the charge that HSE06 makes stable there, among those found. The cores' own bands keep their filling.", "cell": "A periodic cell of 576 atoms, 16.7 Å long along the line, has two straight dislocations of opposite sign, joined by a ribbon of intrinsic stacking fault. Each lies 20 Å from the nearest other, and the cell was strained to cancel its mean stress, except along the line. The two cores are chemically unlike, and can carry opposite charges, which shifts each one's electrostatic potential. One dislocation takes the defect.", "method": "Plane-wave PAW DFT in our DFT code, at 0 K, with no vibrations or spin–orbit coupling. Every run has a cutoff of 330 eV (the middle of its fade, and below the program's default for many elements) and Gaussian smearing of 0.01 eV. r²SCAN relaxed the structures, at its own lattice. The values in HSE06 and a dielectric-dependent r²SCAN hybrid (10.3% exact exchange, which is 1/ε∞ in r²SCAN) are single points on those. Each supercell's energy follows our DFT code's search for lower electronic states, magnetic ones included. The reference is a perfect supercell of 576 atoms with the same length along the line. Forces are under 0.02 eV/Å, at the k-point (¼, ¼, ¼). Charged cells have Kumagai and Oba's correction, with r²SCAN's static permittivity (a mean of 12.7), and the two cells are aligned by the potential at the atoms farthest from the cores. A charge counts only where our own test finds its carriers bound to the defect, and not spread through the cell or along a core. A carrier that only a hybrid's own relaxation would trap is missed.", "search": "At the core the learned potential PET-MAD made 68 relaxations, from unlike sites and from random leaps. At each charge of the main search another learned potential relaxed 48 starts. DFT relaxed 39 structures: the lowest of those and some sites picked for their strain or bonding, and at other charges its own lowest and some with a bond opened. The perfect crystal was searched likewise, with 19 in DFT.", "known_errors": "This kind of calculation missed its small check against measurements. In Si, r²SCAN binds neutral O 44% and neutral B 90% more strongly than measured, and neutral Au 53% more weakly, though measurements average over sites. A weaker check of sites, mostly against images of nitride alloys, passed with 9 of 10: in eight cases in GaN, AlN and diamond (four from one experiment) r²SCAN puts the solute on the observed side of the core, as its size alone would, and in GaN it picks the dislocation that gathers more Al, but not the one that gathers more Mg. Binding energies in other hosts, and the charge levels, are unchecked. In 15 repeats, a cell with 1.8 times the atoms changed r²SCAN's binding by 0.025 eV (3%) on average, and by up to 0.08 eV (20%) for a charged dopant in GaAs. In 5, a longer line changed it by 0.016 eV (1%) on average. In 29 random cases, two searches from different seeds, one twice as wide and neither with exchanges of atoms, gave main values within 0.05 eV in 25. For a vacancy and an interstitial in SiC they differed by 0.6 and 0.7 eV (19 and 66%). In 6 cases the energy at some charge differed by over 0.1 eV, so the other charges and the levels are less sure. On 67 bindings in 14 semiconductors, r²SCAN in VASP differed by 0.024 eV (2%) on average, and at most by 0.18 eV (43%), for Cu in InP. That leaves out five in which VASP ended in another spin state, and those in which it gave no value. In 58 tests of r²SCAN, PBEsol and RPBE on small cells, these settings gave forces within 0.5% of those at 600 eV with the default cores.", "charge": {"at_the_core": 0, "in_the_perfect_crystal": 0}, "binding_energy_eV": {"r²SCAN": 1.19, "HSE06": 1.29, "dielectric-dependent r²SCAN hybrid": 1.21}, "by_charge": {"+3": {"r²SCAN at the core": "5 In at 2.70–3.33 Å, 1.0 μB, but not stable while the clean core is neutral, so the core itself may hold these carriers", "r²SCAN in the perfect crystal": "4 In at 2.85–3.06 Å, 1.0 μB, and metastable, as freeing carriers to a band gains 0.23 eV"}, "+2": {"r²SCAN at the core": "5 In at 2.67–3.19 Å, 0.0 μB, but not stable while the clean core is neutral, so the core itself may hold these carriers", "r²SCAN in the perfect crystal": "4 In at 2.85–3.12 Å, 2.0 μB"}, "+1": {"r²SCAN at the core": "4 In at 2.71–2.85 Å, 1.0 μB, but not stable while the clean core is neutral, so the core itself may hold these carriers", "r²SCAN in the perfect crystal": "4 In at 2.83 Å, 3.0 μB"}, "0": {"r²SCAN at the core": "5 In at 2.67–3.22 Å, 0.0 μB", "r²SCAN in the perfect crystal": "4 In at 2.74–2.77 Å, 2.0 μB", "binding_eV": {"r²SCAN": 1.19, "HSE06": 1.29}}, "−1": {"r²SCAN at the core": "4 In at 2.71–2.81 Å, 1.0 μB, but not stable while the clean core is neutral, so the core itself may hold these carriers", "r²SCAN in the perfect crystal": "4 In at 2.68–2.71 Å, 1.0 μB"}, "−2": {"r²SCAN at the core": "4 In at 2.67–2.70 Å, 0.0 μB, but not stable while the clean core is neutral, so the core itself may hold these carriers", "r²SCAN in the perfect crystal": "4 In at 2.64–2.65 Å, 0.0 μB"}}, "charge_levels": {"about": "Transitions between the charges that count, in eV above the perfect crystal's valence edge, so with no shallow, hydrogen-like ones. HSE06 has only the charges that r²SCAN makes stable, or nearly so, in or near its gap, at the core or in the crystal. The core's are given only within the window in which the clean core stays neutral, as judged by the clean array's bands and by opening a bond to trap two carriers.", "r²SCAN": {"crystal's_gap": 1.03, "in_the_perfect_crystal": {"+1/0": 0.49, "0/−1": 0.75}, "window": [0.56, 1.01], "at_the_core": "none found", "binding_eV_with_the_Fermi_level_at_the_window's_ends": [1.19, 0.93]}, "HSE06": {"crystal's_gap": 1.36, "in_the_perfect_crystal": {"+2/+1": 0.18, "+1/0": 0.73, "0/−1": 0.97, "−1/−2": 1.29}, "window": [0.83, 1.33], "at_the_core": "none found", "binding_eV_with_the_Fermi_level_at_the_window's_ends": [1.29, 0.9]}}, "by_place": {"about": "r²SCAN's binding at each unlike place that it relaxed, with the charge 0 there and in the perfect crystal.", "columns": ["x from the core's middle (Å)", "y", "the clean site's volume (% over the crystal's)", "nearest atoms", "binding (eV)"], "rows": [[2.2, -0.3, 0.0, "5 In at 2.67–3.22 Å, with 0 μB, for 2 in the crystal", 1.19], [1.8, -0.1, 0.0, "5 In at 2.71–2.92 Å, with 0 μB, for 2 in the crystal", 1.11], [-1.9, -0.3, -0.8, "5 In at 2.66–3.18 Å, with 0 μB, for 2 in the crystal", 1.08], [2.2, -0.3, 7.3, "4 In at 2.73–2.82 Å, with 0 μB, for 2 in the crystal", 0.96], [-0.4, -3.2, 3.9, "4 In at 2.72–2.95 Å, with 0 μB, for 2 in the crystal", 0.85], [-1.0, 6.8, -2.0, "4 In at 2.66–2.83 Å, with 0 μB, for 2 in the crystal", 0.0], [9.1, -10.5, 0.0, "4 In at 2.73–2.76 Å, with 0 μB, for 2 in the crystal", -0.03, "between the dislocations"]]}, "structures_in_r²SCAN": {"about": "Of the main states. Atoms are given in Å from the guest, with z along the line, and at the core y normal to {111}. The crystal's nearest neighbours are 2.56 Å apart. A Löwdin charge depends on its basis, and suits only a comparison of the two places.", "clean_core": {"period_ang": 8.35, "in_8.35_ang_of_line": {"rings_of_3_4_5_or_7_atoms": {"5": 3}, "atoms_without_their_four_usual_neighbours": {"In bonded to 1 In and 3 P": 2}}, "shortest_and_longest_bonds_ang": {"In–P": [2.51, 2.65], "In–In": [2.8, 2.8]}, "least_and_greatest_bond_angle_deg": [89, 128]}, "at_the_core": {"ang_from_the_core's_middle": 2.2, "side": "level with its middle", "clean_site's_Voronoi_volume_percent_over_the_crystal's": 0.0, "clean_site's_neighbours": {"In": 4}, "nearest_atoms": "5 In at 2.67–3.22 Å", "ang_off_its_site": 0.47, "host_atoms_that_moved_over_0.3_bonds": 1, "Lowdin_charge_e": -0.32, "moment_added_to_the_cell_muB": 0.0, "atoms": ["In 0.00 0.00 0.00", "In -2.21 1.25 0.81", "In -0.28 -2.66 -0.20", "In 1.60 0.94 -1.96", "In 1.13 1.06 2.39", "In -1.78 1.03 -2.48", "P 0.13 0.04 -3.93", "P 1.00 -3.40 1.96", "P 1.58 3.50 -1.55", "P 3.55 0.06 2.30", "P 1.05 -3.49 -2.23", "P 3.90 -0.03 -1.93", "P -2.09 3.74 0.88", "In 0.38 4.36 0.58", "P -2.73 -3.43 -0.53", "P -0.01 0.09 4.49", "P -4.35 0.02 1.24"]}, "in_the_perfect_crystal": {"nearest_atoms": "4 In at 2.74–2.77 Å", "ang_off_its_site": 0.02, "host_atoms_that_moved_over_0.3_bonds": 0, "Lowdin_charge_e": -0.16, "moment_added_to_the_cell_muB": 2.0, "guest's_Hirshfeld_moment_muB": 0.51, "relaxation_volume_from_the_cell's_pressure_ang3": 18.3, "atoms": ["In 0.00 0.00 0.00", "In 2.55 0.99 0.12", "In -0.09 -2.74 -0.11", "In -1.35 0.83 -2.27", "In -1.24 1.00 2.27", "P 3.60 0.03 -2.05", "P 1.17 -3.41 2.05", "P -1.23 3.40 -2.09", "P -3.62 0.02 2.09", "P -0.01 -0.01 -4.25", "P 0.01 0.01 4.25", "P 1.21 -3.48 -2.16", "P 3.69 0.02 2.16", "P 2.45 3.53 0.02", "P -2.51 -3.49 -0.02", "P -1.23 3.53 2.14", "P -3.74 -0.01 -2.14"]}}, "run_times": ["r²SCAN relaxation of the host alone in the dipole's cell, with a search for lower electronic states, in our DFT code (576 atoms): 53 s on one H100.", "a search of a defect's sites and shapes, with the learned potential PET-MAD, 2 runs (576 atoms): 255 to 276 s each on 16 vCPUs (AMD EPYC, Intel Xeon).", "r²SCAN relaxation of the defect in the dipole's cell, with a search for lower electronic states, in our DFT code, 39 runs (576 atoms): 52 to 222 s each on one H100.", "relaxations with a learned potential, and not DFT, 12 runs (576 atoms): 6 to 14 s each on one shared H100.", "r²SCAN relaxation of the host after the guest has left, in the dipole's cell, with a search for lower electronic states, in our DFT code, 3 runs (576 atoms): 55 to 71 s each on one H100.", "HSE06 single point of the defect in the dipole's cell, with a search for lower electronic states, in our DFT code, 7 runs (576 atoms): 124 to 137 s each on one H100.", "HSE06 single point of the host alone in the dipole's cell, with a search for lower electronic states, in our DFT code (576 atoms): 116 s on one H100.", "r²SCAN relaxation of carriers that the clean core traps, in the dipole's cell, with a search for lower electronic states, in our DFT code, 2 runs (576 atoms): 49 to 128 s each on one H200.", "HSE06 single point of carriers that the clean core traps, in the dipole's cell, with a search for lower electronic states, in our DFT code (576 atoms): 108 s on one H200.", "dielectric-dependent r²SCAN hybrid single point of the defect in the dipole's cell, with a search for lower electronic states, in our DFT code (576 atoms): 163 s on one H100.", "dielectric-dependent r²SCAN hybrid single point of the host alone in the dipole's cell, with a search for lower electronic states, in our DFT code (576 atoms): 146 s on one H200.", "r²SCAN relaxation of the host alone in the perfect supercell, with a search for lower electronic states, in our DFT code (576 atoms): 46 s on one H100.", "r²SCAN relaxation of the defect in the perfect supercell, with a search for lower electronic states, in our DFT code, 13 runs (576 atoms): 78 to 711 s each on one H200.", "r²SCAN relaxation of the defect in the perfect supercell, with a search for lower electronic states, in our DFT code, 6 runs (576 atoms): 54 to 190 s each on one H100.", "HSE06 single point of the defect in the perfect supercell, with a search for lower electronic states, in our DFT code, 2 runs (576 atoms): 122 to 138 s each on one H200.", "HSE06 single point of the host alone in the perfect supercell, with a search for lower electronic states, in our DFT code (576 atoms): 111 s on one H200.", "HSE06 single point of the defect in the perfect supercell, with a search for lower electronic states, in our DFT code, 4 runs (576 atoms): 115 to 144 s each on one H100.", "dielectric-dependent r²SCAN hybrid single point of the defect in the perfect supercell, with a search for lower electronic states, in our DFT code (576 atoms): 201 s on one H100.", "dielectric-dependent r²SCAN hybrid single point of the host alone in the perfect supercell, with a search for lower electronic states, in our DFT code (576 atoms): 148 s on one H200."]}